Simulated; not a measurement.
{"formula": "Sc3VRu4", "space_group": "P4/mmm", "property": "optical response and colour of a metal", "method": {"name": "r²SCAN", "program": "dft", "known_error": "In our tests on 21 metals, its reflectance near 633 nm missed the measured one by 4 percentage points in the median, but by 19 to 28 in copper, TiN and AuAl₂, and in an earlier test by 38 in VN."}, "notes": ["The spectrum is that of independent particles, without local fields or spin–orbit coupling. The free electrons' damping isn't calculated, but taken as 0.1 eV. The transitions between bands are smeared by 0.1 eV, and their lifetimes, which would smooth peaks and dips, are left out.", "A reflectance is a flat surface's at normal incidence, and the colour is that of its mirror reflection in daylight. They and ε are means over polarisations. The film is free-standing and has that mean ε, and the sunlight is AM1.5G. The sphere is far smaller than the wavelength, and a value for a range is a mean over photon energy.", "The lowest plasmon is taken as the first energy at which ε₁ rises through zero with an ε₂ under 2, or under 5 if that zero is sharp. The strongest peak of energy loss can lie far higher. Over 8 eV ε₁ often grazes zero, so the plasmon can be many eV wide, and another zero could have counted. Its energy hasn't been tested against measurement."], "structure": {"cell": {"a": 3.121, "c": 12.727}, "sites": [["Sc", "1a", 0, 0, 0], ["Sc", "2g", 0, 0, 0.2515], ["V", "1b", 0, 0, 0.5], ["Ru", "2h", 0.5, 0.5, 0.1285], ["Ru", "2h", 0.5, 0.5, 0.3894]], "relaxed_in": "r²SCAN", "starting_structure": "a calculated one from the Alexandria database"}, "values": {"unscreened_plasma_energy_of_free_electrons_eV": 5.41, "least_unscreened_plasma_energy_over_polarisations_eV": 4.05, "polarisation_of_plasmon_and_onset": "across c", "lowest_plasmon_eV": 11.01, "interband_onset_eV": null, "reflectance_percent": {"450 nm": 52, "550 nm": 56, "633 nm": 56, "650 nm": 56}, "permittivity_at_633_nm": {"ε1": 3.4, "ε2": 25}, "interband_ε2": {"0.5 eV": 35, "0.75 eV": 29, "1 eV": 23, "1.25 eV": 29, "1.5 eV": 33, "2 eV": 25, "3 eV": 21, "5 eV": 13}, "colour_CIELAB": {"L*": 80, "a*": -1, "b*": 3, "C*": 3}, "sunlight_absorbed_by_an_opaque_piece_percent": 40, "daylight_through_a_10_nm_film_percent": 18, "width_of_hyperbolic_range_eV": 0.0, "absorption_of_a_small_sphere_in_water_um2_per_um3": {"400 to 700 nm": 11, "700 to 1350 nm": 5.0}, "mean_interband_ε2_from_800_to_2500_nm": 29}, "ground_state": {"method": "r²SCAN", "program": "dft", "energy_above_hull_meV_per_atom": 9, "magnetic_order": "none"}, "notes_on_the_results": {"notes": ["The free electrons' plasma energy is 5.41 eV (6.0 across c and 4.0 along c). The plasmon is given for light polarised across c, where the crystal conducts best. That polarisation's ε₁ first rises through zero at 1.26 eV, but with an ε₂ of 22 that is too damped to count as a plasmon. The lowest zero that is sharp, or has little loss, is the plasmon at 11.01 eV.", "Up to 8 eV, the mean ε₂ of the transitions between bands has a local peak of 34 at 1.4 eV. For light polarised across c, the ε₂ of the transitions between bands is already over 1 at 0.3 eV, the lowest energy that is looked at, so no onset is given. A clear window, in which it stays under 1 just above the plasmon, is looked for only where the plasmon lies under 5 eV.", "At 633 nm, by axis, ε is 7.6 + 25i across c and −4.9 + 26i along c. Depending on the polarisation, it reflects 54% across c and 61% along c, a contrast of 8 points by the unrounded values.", "The absorption of a small sphere of it in water has no strong, clear peak between 0.5 and 5 eV, but rises to 39 μm² per μm³ by 5 eV. The sphere's plasmon needs ε₁ near −3.5 and a small ε₂.", "From 2.95 eV to 4.26 eV, ε₁ is negative for one polarisation and positive for another, and that is the widest of several such stretches. But to count as hyperbolic it has to be larger in size than ε₂ in both, and no such range is 0.05 eV wide. Within that stretch it comes nearest at 3.24 eV, where ε is −3.5 + 20i across c and 3.7 + 14i along c."]}, "run_times": {"this_property": ["r²SCAN single point with independent-particle optics (8 atoms, 484 k-points, 78 empty bands, k·p interpolation between the k-points): 19 min on 4 vCPUs (AMD EPYC)."]}}